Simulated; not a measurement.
{"formula": "Nb6RhSb", "space_group": "Pm-3", "property": "plasma frequency and Fermi velocity", "method": {"name": "r²SCAN", "program": "The DFT code and BoltzTraP2 26.3.1", "known_error": "In our tests on 28 metals, its plasma frequencies missed the measured ones by 13% in the median and were mostly too high, most of all in the magnets Fe and FeSn, at 1.7 and 2.6 times the measured."}, "notes": ["BoltzTraP2 interpolated the bands from 226 irreducible k-points. The sums over the Fermi surface are at 300 K, without spin–orbit coupling. The plasma frequency is Drude's, unscreened. All electrons are taken to have one mean free path λ, which isn't calculated. Correlations that make electrons heavier are left out.", "These are the figures of the magnetic order that is given, and can change much with that order."], "caution": "The crystal's structure or ground state is in some doubt; see the notes after the results.", "structure": {"cell": {"a": 5.217}, "sites": [["Nb", "6f", 0.2444, 0, 0.5], ["Rh", "1a", 0, 0, 0], ["Sb", "1b", 0.5, 0.5, 0.5]], "relaxed_in": "r²SCAN", "starting_structure": "a calculated one from the Open Quantum Materials Database"}, "values": {"plasma_frequency_eV": 2.76, "rms_fermi_velocity_1e5_m_per_s": 2.04, "resistivity_times_mean_free_path_1e-16_ohm_m2": 14.7, "spin_polarisation_of_current_percent": -17}, "ground_state": {"method": "r²SCAN", "program": "dft", "energy_above_hull_meV_per_atom": 93, "magnetic_order": "ferromagnetic"}, "notes_on_the_results": {"notes": ["The mean plasma frequency is 1.78 eV for the majority spin and 2.11 eV for the minority spin, which add in squares. In these sums the two spins have 0.68 and 0.56 states per eV and atom, with root-mean-square velocities of 1.78 and 2.32 × 10⁵ m/s. With one relaxation time, the current's spin polarisation is 17%, in favour of the minority spin.", "The remaining notes are on the crystal's structure and ground state.", "DFT often gives a metal weak moments that the real one lacks, so this one's may not be real."]}, "run_times": {"this_property": ["r²SCAN single point with band energies, 5 runs (8 atoms, 686 k-points, spin-polarised): from 8 s (bands at 38 k-points) to 22 s (bands at 320 k-points) on 16 vCPUs (AMD EPYC), summing to 80 s.", "BoltzTraP2, band interpolation and Boltzmann transport, 3 runs (8 atoms, 12 bands): from 5 s (38 irreducible k-points) to 6 s (226 irreducible k-points) on 4 vCPUs (Intel Xeon), summing to 17 s.", "Together these used 22 vCPU-minutes."]}}